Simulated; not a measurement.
{"formula": "MnCo", "space_group": "Imma", "property": "optical response and colour of a metal", "method": {"name": "r²SCAN", "program": "dft", "known_error": "In our tests on 21 metals, its reflectance near 633 nm missed the measured one by 4 percentage points in the median, but by 19 to 28 in copper, TiN and AuAl₂, and in an earlier test by 38 in VN."}, "notes": ["The spectrum is that of independent particles, without local fields or spin–orbit coupling. The free electrons' damping isn't calculated, but taken as 0.1 eV. The transitions between bands are smeared by 0.1 eV, and their lifetimes, which would smooth peaks and dips, are left out.", "A reflectance is a flat surface's at normal incidence, and the colour is that of its mirror reflection in daylight. They and ε are means over polarisations. The film is free-standing and has that mean ε, and the sunlight is AM1.5G. The sphere is far smaller than the wavelength, and a value for a range is a mean over photon energy. The dip is the lowest clear local minimum from 390 to 750 nm, and its place is only rough.", "These are the figures of the magnetic order that is given, and can change much with that order. The plasma energy and colour can be far off if the moments are false.", "The lowest plasmon is taken as the first energy at which ε₁ rises through zero with an ε₂ under 2, or under 5 if that zero is sharp. The strongest peak of energy loss can lie far higher. Over 8 eV ε₁ often grazes zero, so the plasmon can be many eV wide, and another zero could have counted. Its energy hasn't been tested against measurement.", "The remaining notes are on the crystal's structure and ground state.", "r²SCAN puts the magnetic metals Cr, Fe and Co too low in energy beside many of their compounds, so one that has been made can seem unstable, most of all where that element is among its competing phases.", "r²SCAN can give a metal moments that are too large, or that the real one lacks, and can choose the wrong order.", "r²SCAN's large moments on Mn made several metals' volumes over 5% too large in our tests."], "caution": "The crystal's structure or ground state is in some doubt; see the notes after the results.", "structure": {"cell": {"a": 2.883, "b": 4.098, "c": 8.394}, "sites": [["Mn", "4e", 0, 0.25, 0.1117], ["Co", "4e", 0, 0.25, 0.6374]], "relaxed_in": "r²SCAN", "starting_structure": "a calculated one from the Alexandria database"}, "values": {"unscreened_plasma_energy_of_free_electrons_eV": 5.17, "least_unscreened_plasma_energy_over_polarisations_eV": 5.02, "polarisation_of_plasmon_and_onset": "none, as they are those of the mean ε", "lowest_plasmon_eV": 15.37, "interband_onset_eV": null, "reflectance_percent": {"450 nm": 50, "550 nm": 47, "633 nm": 47, "650 nm": 47}, "permittivity_at_633_nm": {"ε1": 3.8, "ε2": 16}, "dip_in_reflectance": {"wavelength_nm": 580, "reflectance_percent": 46}, "interband_ε2": {"0.5 eV": 28, "0.75 eV": 30, "1 eV": 23, "1.25 eV": 19, "1.5 eV": 16, "2 eV": 15, "3 eV": 18, "5 eV": 8.4}, "colour_CIELAB": {"L*": 74, "a*": 0, "b*": -3, "C*": 3}, "sunlight_absorbed_by_an_opaque_piece_percent": 44, "daylight_through_a_10_nm_film_percent": 26, "width_of_hyperbolic_range_eV": 0.0, "absorption_of_a_small_sphere_in_water_um2_per_um3": {"400 to 700 nm": 13, "700 to 1350 nm": 7.0}, "mean_interband_ε2_from_800_to_2500_nm": 24}, "ground_state": {"method": "r²SCAN", "program": "dft", "energy_above_hull_meV_per_atom": 90, "magnetic_order": "ferromagnetic"}, "notes_on_the_results": {"notes": ["The free electrons' plasma energy is 5.17 eV (5.4 along a, 5.1 along b and 5.0 along c). The mean ε₁ first rises through zero at 1.61 eV, but with an ε₂ of 16 that is too damped to count as a plasmon. The lowest zero that is sharp, or has little loss, is the plasmon at 15.37 eV. By axis, the lowest plasmons are: 7.38 eV (a zero at 1.94 eV is too damped) along a, none under 8 eV (a zero at 1.83 eV is too damped) along b and none under 8 eV (a zero at 1.21 eV is too damped) along c.", "Up to 8 eV, the mean ε₂ of the transitions between bands has local peaks of 36 at 0.6 eV and 19 at 2.9 eV. It is already over 1 at 0.3 eV, the lowest energy that is looked at, so no onset is given. A clear window, in which it stays under 1 just above the plasmon, is looked for only where the plasmon lies under 5 eV.", "At 633 nm, depending on the polarisation, it reflects 47% along a, 46% along b and 48% along c, a contrast of 2 points.", "The absorption of a small sphere of it in water has no strong, clear peak between 0.5 and 5 eV, but rises to 64 μm² per μm³ by 5 eV. The sphere's plasmon needs ε₁ near −3.5 and a small ε₂.", "From 1.22 eV to 1.93 eV, ε₁ is negative for one polarisation and positive for another, and that is the widest of several such stretches. But to count as hyperbolic it has to be larger in size than ε₂ in both, and no such range is 0.05 eV wide. Within that stretch it comes nearest at 1.50 eV, where ε is −5.8 + 15i along a, −5.3 + 20i along b and 5.6 + 15i along c.", "The remaining notes are on the crystal's structure and ground state.", "The crystal's relaxation began in space group C2/m with 4 atoms in the primitive cell, and ended within 0.03 Å of the higher symmetry of space group Imma.", "Another structure of this formula, one from the Materials Project in space group Pm-3m, lies 20 meV per atom below the crystal."]}, "run_times": {"this_property": ["r²SCAN single point with independent-particle optics (4 atoms, 4,096 k-points, 2,048-point k-mesh for the optics, 76 bands, k·p interpolation between the k-points, spin-polarised): 1.8 min on 16 vCPUs (Intel Xeon)."]}}